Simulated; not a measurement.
{"formula": "PdSO3", "space_group": "P2_1/m", "property": "refractive index and optical absorption", "method": {"name": "r²SCAN+rVV10 by independent particles, moved to HSE06's gap, without excitons, local fields, phonons or spin–orbit coupling", "program": "dft", "known_error": "In our tests on 54 crystals with direct gaps over 1.2 eV, it missed the refractive index measured below the gap by 3% on average, while Abbe numbers were about a quarter too high, and absorption near the edge was often only half the measured."}, "notes": ["Local fields would lower the index and the absorption most for light polarised perpendicular to its layers. In our tests on four layered semiconductors, that index less the one within the layers was 0.2 to 0.6 too high, so a large birefringence may be half the real one, and a small one many times too small or of the wrong sign.", "The onsets share the error of HSE06's gap. We have no test on such crystals, and in our tests on nine compounds of Pd, Pt or Ir without moments, none an oxide, fluoride or chloride, HSE06 missed the measured gap by 0.3 eV on average, either way.", "Coordinates of k are in the reciprocal axes of the conventional cell."], "caution": "The crystal's structure or ground state is in some doubt; see the notes after the results.", "values": {"refractive_index_at_long_wavelengths": 2.15, "electronic_permittivity": 4.63, "refractive_index_at_589_nm": 2.32, "refractive_index_at_589_nm_by_polarisation": {"at 41° from a": 1.86, "along b": 2.24, "at 12° from c": 2.77}, "birefringence_at_long_wavelengths": 0.657, "birefringence_at_589_nm": 0.908, "abbe_number": null, "onset_of_direct_absorption_at_1_per_μm_eV": 2.7, "onset_above_band_gap_eV": 0.33, "onset_of_direct_absorption_at_10_per_μm_eV": 3.02, "direct_absorption_at_589_nm_per_μm": 0, "efficiency_of_an_ideal_solar_cell_0.5_μm_thick_by_direct_absorption_percent": 7.5}, "structure": {"cell": {"a": 5, "b": 6.343, "c": 5.042, "beta": 119.34}, "sites": [["Pd", "2e", 0.157, 0.25, 0.3517], ["S", "2e", 1.0114, 0.25, 0.6906], ["O", "2e", 0.2816, 0.25, 1.001], ["O", "4f", 0.1983, 0.5679, 0.3555]], "relaxed_in": "r²SCAN+rVV10", "starting_structure": "a calculated one from the Alexandria database"}, "ground_state": {"method": "r²SCAN+rVV10", "program": "dft", "energy_above_hull_meV_per_atom": 53, "magnetic_order": "none"}, "notes_on_the_results": {"notes": ["Every transition is moved up by 1.24 eV, which makes the least direct gap 2.70 eV, as in HSE06. The band gap in HSE06 is 2.37 eV, and without phonons nothing is absorbed between the two.", "The transition across r²SCAN+rVV10's least direct gap, at a point near k = (0.37, 0, −0.5), is weak: its Kane energy 2|p|²/m is 0.79 eV, as a mean over polarisations. The first transition at that point whose mean Kane energy is 1 eV or more lies 0.99 eV higher.", "Some polarisation reaches 1 per μm at 2.70 eV, and at 3.02 eV all of them do, a spread of 0.31 eV. The first polarisation lies at 6° from c and the last at 41° from a, 84° apart.", "Up to 10 eV, the mean ε₂, smoothed, has peaks of 3.6 at 3.6 eV, 4.0 at 5.5 eV, 3.2 at 7.7 eV and 3.1 at 9.3 eV.", "The mean index rises by 0.2265 from 656 to 486 nm, for an Abbe number of 5.8, which doesn't count, since the crystal absorbs at or near those wavelengths.", "Sunlight (AM1.5G) offers 7.8 mA/cm² above the band gap of 2.37 eV, of which a film 500 nm thick on a mirror, with no reflection at its front, absorbs 4.0 by direct transitions. With only the radiative loss of a perfect absorber with that gap, a film's efficiency would be 7.5%. With so indirect a gap a real film also absorbs with a phonon's help, as silicon does, and could be far more efficient.", "The remaining notes are on the crystal's structure and ground state.", "Learned potentials relaxed some other structures of this formula and put them higher, and DFT didn't calculate them, so one may still be lower.", "In our tests on compounds of Rh, Ir, Pd, Pt or Au with oxygen or a halogen, so narrow a gap in r²SCAN+rVV10 was typically 45 to 65% narrower than HSE06's, which may itself be too wide."]}, "run_times": {"this_property": ["HSE06 single point with band energies (10 atoms, 135 k-points, bands at 8 k-points): 25 s on 16 vCPUs (AMD EPYC).", "r²SCAN+rVV10 single point with independent-particle optics, 2 runs (10 atoms, 144 k-points): 20 s (1 k-point for the optics, 24 empty bands) and 4.9 min (41 empty bands) on 4 vCPUs (AMD EPYC).", "Together these used 28 vCPU-minutes."]}}